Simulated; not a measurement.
{"formula": "ZrPdZn2", "space_group": "P2_1/m", "property": "electric field gradients and quadrupole couplings", "method": {"name": "r²SCAN", "program": "our DFT code", "known_error": "In our tests on 74 crystals, 83 quadrupole couplings of various elements lay typically 10% from the measured ones, and within 25% four times in five, though small ones can be far off."}, "notes": ["The gradients are for atoms at rest. Vzz is the tensor's principal value of largest size. A coupling is the size of eQVzz/h, for the isotope's tabulated quadrupole moment Q (Stone, IAEA, INDC(NDS)-0833, 2021).", "The gradient at Pd is what is left of large parts that cancel. In our repeats of gradients over 0.3 × 10²¹ V/m² that passed our other checks, our DFT code's and VASP's sizes differed by over a quarter at 3 of 36 sites of Pd and 12 of 55 of Pt."], "caution": "Some of these results are doubtful; see the notes after them.", "structure": {"cell": {"a": 4.304, "b": 6.506, "c": 5.148, "beta": 114.35}, "sites": [["Zr", "2e", 0.0844, 0.25, 0.1679], ["Pd", "2e", 0.7949, 0.25, 0.5872], ["Zn", "4f", 0.3751, 0.0559, 0.749]], "relaxed_in": "r²SCAN", "starting_structure": "a calculated one from the Alexandria database"}, "values": {"sites": {"Zr": {"Vzz_1e21_V_per_m2": 3.33, "asymmetry": 0.28, "isotope": "91Zr", "quadrupole_coupling_size_MHz": 14.2, "highest_NQR_line_MHz": 4.19}, "Pd": {"Vzz_1e21_V_per_m2": 6.32, "asymmetry": 0.68, "isotope": "105Pd", "quadrupole_coupling_size_MHz": 101, "highest_NQR_line_MHz": 28.2}, "Zn": {"Vzz_1e21_V_per_m2": 2.44, "asymmetry": 0.57, "Vzz_axis": "at 30° to its shortest bond (to Zn)", "isotope": "67Zn", "quadrupole_coupling_size_MHz": 7.19, "highest_NQR_line_MHz": 2.04}}}, "ground_state": {"method": "r²SCAN", "program": "our DFT code", "energy_above_hull_meV_per_atom": 52, "magnetic_order": "none"}, "notes_on_the_results": {"notes": ["At Zr and Pd, a coarser mesh of k-points may change the gradient by up to a quarter, or by 0.04 × 10²¹ V/m² where it is small.", "The remaining notes are on the crystal's structure and ground state.", "The crystal's structure is within 0.1 Å of space group Cmcm."]}, "run_times": {"this_property": ["Our DFT code, r²SCAN single point with electric field gradients, 2 runs (8 atoms): 24 s (1,440 k-points) and 53 s (3,072 k-points) on 16 vCPUs (Intel Xeon)."]}}